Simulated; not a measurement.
{"formula": "C23H15NO", "space_group": "P-1", "property": "electric field gradients and quadrupole couplings", "method": {"name": "r²SCAN+rVV10", "program": "dft", "known_error": "In our tests on 74 crystals, 83 quadrupole couplings of various elements lay typically 10% from the measured ones, and within 25% four times in five, though small ones can be far off."}, "notes": ["The gradients are for atoms at rest. Vzz is the tensor's principal value of largest size. A coupling is the size of eQVzz/h, for the isotope's tabulated quadrupole moment Q (Stone, IAEA, INDC(NDS)-0833, 2021). A site's number counts its element's sites in the structure's order.", "Our tests had no ²H, and no ¹⁴N in a molecule. Where water or a CH₃, NH₃ or NH₄ group turns, a measured coupling is an average, and can be far smaller."], "caution": "Some of these results are doubtful; see the notes after them.", "values": {"sites": {"C1": {"Vzz_1e21_V_per_m2": 3.33, "asymmetry": 0.2}, "C2": {"Vzz_1e21_V_per_m2": 2.67, "asymmetry": 0.38}, "C3": {"Vzz_1e21_V_per_m2": 2.92, "asymmetry": 0.19}, "C4": {"Vzz_1e21_V_per_m2": 2.59, "asymmetry": 0.11}, "C5": {"Vzz_1e21_V_per_m2": 2.83, "asymmetry": 0.12}, "C6": {"Vzz_1e21_V_per_m2": -2.24, "asymmetry": 0.71}, "C7": {"Vzz_1e21_V_per_m2": 2.57, "asymmetry": 0.2}, "C8": {"Vzz_1e21_V_per_m2": -2.43, "asymmetry": 0.6}, "C9": {"Vzz_1e21_V_per_m2": -0.5, "asymmetry": 0.9}, "C10": {"Vzz_1e21_V_per_m2": -2.25, "asymmetry": 0.77}, "C11": {"Vzz_1e21_V_per_m2": 3.42, "asymmetry": 0.24}, "C12": {"Vzz_1e21_V_per_m2": 2.92, "asymmetry": 0.09}, "C13": {"Vzz_1e21_V_per_m2": -2.31, "asymmetry": 0.95}, "C14": {"Vzz_1e21_V_per_m2": 2.31, "asymmetry": 0.75}, "C15": {"Vzz_1e21_V_per_m2": 2.66, "asymmetry": 0.09}, "C16": {"Vzz_1e21_V_per_m2": 2.86, "asymmetry": 0.44}, "C17": {"Vzz_1e21_V_per_m2": 2.78, "asymmetry": 0.58}, "C18": {"Vzz_1e21_V_per_m2": 4.0, "asymmetry": 0.21}, "C19": {"Vzz_1e21_V_per_m2": 0.67, "asymmetry": 0.26}, "C20": {"Vzz_1e21_V_per_m2": 2.63, "asymmetry": 0.34}, "C21": {"Vzz_1e21_V_per_m2": -1.02, "asymmetry": 0.09}, "C22": {"Vzz_1e21_V_per_m2": 3.32, "asymmetry": 0.41}, "C23": {"Vzz_1e21_V_per_m2": 2.17, "asymmetry": 0.83}, "H1": {"Vzz_1e21_V_per_m2": 2.78, "asymmetry": 0.05, "isotope": "2H", "quadrupole_coupling_size_MHz": 0.192, "highest_NQR_line_MHz": 0.146}, "H2": {"Vzz_1e21_V_per_m2": 2.87, "asymmetry": 0.05, "isotope": "2H", "quadrupole_coupling_size_MHz": 0.198, "highest_NQR_line_MHz": 0.151}, "H3": {"Vzz_1e21_V_per_m2": 2.91, "asymmetry": 0.05, "isotope": "2H", "quadrupole_coupling_size_MHz": 0.201, "highest_NQR_line_MHz": 0.153}, "H4": {"Vzz_1e21_V_per_m2": 2.91, "asymmetry": 0.06, "isotope": "2H", "quadrupole_coupling_size_MHz": 0.201, "highest_NQR_line_MHz": 0.154}, "H5": {"Vzz_1e21_V_per_m2": 2.82, "asymmetry": 0.08, "isotope": "2H", "quadrupole_coupling_size_MHz": 0.195, "highest_NQR_line_MHz": 0.15}, "H6": {"Vzz_1e21_V_per_m2": 2.86, "asymmetry": 0.05, "isotope": "2H", "quadrupole_coupling_size_MHz": 0.198, "highest_NQR_line_MHz": 0.151}, "H7": {"Vzz_1e21_V_per_m2": 2.87, "asymmetry": 0.07, "isotope": "2H", "quadrupole_coupling_size_MHz": 0.198, "highest_NQR_line_MHz": 0.152}, "H8": {"Vzz_1e21_V_per_m2": 2.78, "asymmetry": 0.06, "isotope": "2H", "quadrupole_coupling_size_MHz": 0.192, "highest_NQR_line_MHz": 0.147}, "H9": {"Vzz_1e21_V_per_m2": 2.75, "asymmetry": 0.05, "isotope": "2H", "quadrupole_coupling_size_MHz": 0.19, "highest_NQR_line_MHz": 0.145}, "H10": {"Vzz_1e21_V_per_m2": 2.88, "asymmetry": 0.06, "isotope": "2H", "quadrupole_coupling_size_MHz": 0.199, "highest_NQR_line_MHz": 0.153}, "H11": {"Vzz_1e21_V_per_m2": 2.83, "asymmetry": 0.03, "isotope": "2H", "quadrupole_coupling_size_MHz": 0.195, "highest_NQR_line_MHz": 0.148}, "H12": {"Vzz_1e21_V_per_m2": 2.82, "asymmetry": 0.04, "isotope": "2H", "quadrupole_coupling_size_MHz": 0.195, "highest_NQR_line_MHz": 0.148}, "H13": {"Vzz_1e21_V_per_m2": 2.77, "asymmetry": 0.01, "isotope": "2H", "quadrupole_coupling_size_MHz": 0.191, "highest_NQR_line_MHz": 0.144}, "H14": {"Vzz_1e21_V_per_m2": 2.83, "asymmetry": 0.03, "isotope": "2H", "quadrupole_coupling_size_MHz": 0.196, "highest_NQR_line_MHz": 0.148}, "H15": {"Vzz_1e21_V_per_m2": 2.78, "asymmetry": 0.01, "isotope": "2H", "quadrupole_coupling_size_MHz": 0.192, "highest_NQR_line_MHz": 0.145}, "O": {"Vzz_1e21_V_per_m2": -17.7, "asymmetry": 0.15, "isotope": "17O", "quadrupole_coupling_size_MHz": 10.9, "highest_NQR_line_MHz": 3.26}, "N": {"Vzz_1e21_V_per_m2": -10.4, "asymmetry": 0.45, "Vzz_axis": "at 56° to its shortest bond (to C)", "isotope": "14N", "quadrupole_coupling_size_MHz": 5.15, "highest_NQR_line_MHz": 4.44}}}, "structure": {"cell": {"a": 9.085, "b": 9.684, "c": 9.92, "alpha": 111.68, "beta": 90.71, "gamma": 113.04}, "sites": [["C", "2i", 0.0021, 0.215, 0.108], ["C", "2i", 0.0605, 0.1451, 0.86], ["C", "2i", 0.0915, 0.3442, 0.6816], ["C", "2i", 0.1048, 0.9293, 0.1943], ["C", "2i", 0.1166, 0.4391, 0.5993], ["C", "2i", 0.117, 0.217, 0.0142], ["C", "2i", 0.1624, 0.8575, 0.9485], ["C", "2i", 0.1558, 0.9852, 0.6377], ["C", "2i", 0.179, 0.1517, 0.7575], ["C", "2i", 0.1835, 0.2573, 0.6708], ["C", "2i", 0.2189, 0.933, 0.1013], ["C", "2i", 0.2288, 0.4423, 0.5052], ["C", "2i", 0.2688, -0.0064, 0.5535], ["C", "2i", 0.2997, 0.2634, 0.5797], ["C", "2i", 0.3203, 0.3523, 0.4941], ["C", "2i", 0.3236, 0.6162, 0.021], ["C", "2i", 0.3519, 0.2307, 0.8385], ["C", "2i", 0.3614, 0.6773, 0.1824], ["C", "2i", 0.3964, 0.0182, 0.1664], ["C", "2i", 0.3895, 0.2939, 0.9961], ["C", "2i", 0.3967, 0.1682, 0.5899], ["C", "2i", 0.4404, 0.6299, 0.9373], ["C", "2i", 0.4668, 0.2416, 0.7528], ["H", "2i", 0.0003, 0.3401, 0.7512], ["H", "2i", 0.0479, 0.2724, 0.2258], ["H", "2i", 0.0463, 0.5095, 0.6098], ["H", "2i", 0.0518, 0.8745, 0.6267], ["H", "2i", 0.1463, 0.9851, 0.3129], ["H", "2i", 0.1956, 0.558, 0.9721], ["H", "2i", 0.2487, 0.8563, 0.8737], ["H", "2i", 0.2464, 0.5143, 0.4398], ["H", "2i", 0.2703, 0.8885, 0.463], ["H", "2i", 0.4073, 0.3539, 0.4202], ["H", "2i", 0.4178, 0.0115, 0.2718], ["H", "2i", 0.4104, 0.5819, 0.818], ["H", "2i", 0.4442, 0.1484, 0.1871], ["H", "2i", 0.4661, 0.9648, 0.0931], ["H", "2i", 0.4901, 0.1767, 0.5217], ["O", "2i", 0.253, 0.661, 0.2576], ["N", "2i", 0.2785, 0.2879, 0.0799]], "relaxed_in": "r²SCAN+rVV10", "starting_structure": "a measured one from the Crystallography Open Database"}, "ground_state": {"method": "r²SCAN+rVV10", "program": "dft", "energy_above_hull_meV_per_atom": 223, "magnetic_order": "none"}, "notes_on_the_results": {"notes": ["By Löwdin's projections, N's p orbital along the axis of Vzz holds 1.62 electrons, and the two across it 1.11 each on average. These counts move charge from anions to cations, so they compare only between sites with like neighbours, and to about 0.03 electron. In our tests such counts followed large changes of a gradient, but not always those of about 10%.", "Where the asymmetry is near 1, Vzz's sign and axis say little.", "The remaining notes are on the crystal's structure and ground state.", "Its volume ends 6% smaller than in the measured structure from which it began. The calculation leaves out thermal and zero-point expansion.", "In our tests on crystals of molecules, so narrow a gap in r²SCAN+rVV10 was typically 25 to 40% narrower than HSE06's, which may itself be too narrow."]}, "run_times": {"this_property": ["r²SCAN+rVV10 single point with electric field gradients (80 atoms, 4×4×4 k-mesh): 25 s on 16 vCPUs (AMD EPYC).", "r²SCAN+rVV10 single point (80 atoms, 4×4×4 k-mesh): 2.0 min on 16 vCPUs (Intel Xeon).", "Together these used 38 vCPU-minutes."]}}